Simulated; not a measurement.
{"formula": "Ba2GdNbO6", "space_group": "Fm-3m", "property": "refractive index and optical absorption", "method": {"name": "r²SCAN by independent particles, moved to HSE06's gap, without excitons, local fields, phonons or spin–orbit coupling", "program": "dft", "known_error": "We have no test on magnets, and in our tests on 54 other crystals with direct gaps over 1.2 eV, it missed the refractive index measured below the gap by 3% on average."}, "notes": ["In a magnet one shift for all transitions is crude, and those within an ion's own shell, which colour many such crystals, are missing. r²SCAN misplaces the f levels of Gd, so the transitions from or to them are unreliable.", "The onsets share the error of HSE06's gap. In our tests on 35 oxides of early transition metals to which it gave over 4 eV, HSE06's gap was always wider than the measured one, mostly an edge of absorption, by 1.0 eV on average.", "The remaining notes are on the crystal's structure and ground state.", "A measured crystal that otherwise matches it is reported with a distortion to a lower symmetry, which the calculated one lacks.", "In a wide-gap oxide of Ti, V, Nb, Ta, Mo or W, the gap in r²SCAN is typically 0 to 15% below the measured edge of absorption, by our tests.", "r²SCAN can choose the wrong magnetic order, or give one to a crystal that really has none."], "caution": "The crystal's structure or ground state is in some doubt; see the notes after the results.", "structure": {"cell": {"a": 8.521}, "sites": [["Ba", "8c", 0.25, 0.25, 0.25], ["Gd", "4a", 0, 0, 0], ["Nb", "4b", 0.5, 0.5, 0.5], ["O", "24e", 0.2659, 0, 0]], "relaxed_in": "r²SCAN", "starting_structure": "a calculated one from the Materials Project"}, "values": {"refractive_index_at_long_wavelengths": 2.06, "electronic_permittivity": 4.25, "refractive_index_at_589_nm": 2.11, "abbe_number": 31, "onset_of_direct_absorption_at_1_per_μm_eV": 4.45, "onset_above_band_gap_eV": 0.01, "onset_of_direct_absorption_at_10_per_μm_eV": 5.29, "direct_absorption_at_589_nm_per_μm": 0, "efficiency_of_an_ideal_solar_cell_0.5_μm_thick_by_direct_absorption_percent": 0.0}, "ground_state": {"method": "r²SCAN", "program": "dft", "energy_above_hull_meV_per_atom": 5, "magnetic_order": "ferromagnetic", "kind_of_order_is_decided_in_this_method": false}, "notes_on_the_results": {"notes": ["Every transition is moved up by 1.09 eV, which makes the least direct gap 4.43 eV, as in HSE06. That is also its band gap.", "The transition across r²SCAN's least direct gap, at Γ, is weak: its Kane energy 2|p|²/m is 0.63 eV, as a mean over polarisations. Several states lie at each end, and the Kane energy is summed over those at one end. The first transition at that point whose mean Kane energy is 1 eV or more lies 0.63 eV higher.", "Up to 11 eV, the mean ε₂, smoothed, has peaks of 6.5 at 6.3 eV and 5.2 at 9.0 eV.", "The remaining notes are on the crystal's structure and ground state.", "The crystal lies 5 meV per atom above another structure of this formula, a measured one (COD 1528500) in space group I4/m.", "The magnetic order is undecided, since the lowest states are too close to rank with confidence.", "The gap depends on the order: in r²SCAN and on the same k-points, another state, with opposed spins and no net moment, has a gap that is 0.23 eV wider."]}, "run_times": {"this_property": ["HSE06 single point with band energies (10 atoms, 3×3×3 k-mesh, bands at 3 k-points, spin-polarised): 17 s on 16 vCPUs (AMD EPYC).", "r²SCAN single point with independent-particle optics, 2 runs (10 atoms, 6×6×6 k-mesh, spin-polarised): 33 s (1 k-point for the optics, 44 empty bands) and 3.1 min (60 empty bands) on 4 vCPUs (AMD EPYC).", "Together these used 19 vCPU-minutes."]}}